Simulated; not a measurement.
{"formula": "Y2O3", "space_group": "P-3m1", "property": "point defect", "of": {"defect": "Ho on Y's site"}, "method": {"name": "r²SCAN supercell at one k-point, searched from several starting structures in PBEsol, corrected for its size, and set against HSE06's band edges, with the 4f electrons of Ho held in the core, as many as Ho³⁺ has", "program": "VASP 6.6.1, with our DFT code for the band edges and the permittivity, and pydefect 0.10.1 for the correction", "known_error": "This sort of defect wasn't checked systematically, but donors' levels deeper than 0.1 eV were 0.4 eV from measured ones on average, and anion vacancies' 0.6 eV; any level at which the 4f shell of Ho gains or loses an electron is missing, and so is any charge that needs one; formation energies were 0.5 eV off for Schottky and Frenkel pairs, nearly all in halides, and a like calculation of neutral oxygen vacancies was 0.8 eV off."}, "notes": ["Charges from +2 to −2 were calculated, in a supercell of 70 atoms whose images lie 9.7 Å apart. There, at one mean-value k-point, away from Γ, VASP relaxed 16 defect structures with PBEsol, and then, with r²SCAN, the best at each charge that the defect held. A relaxation stops, often at its first step in the second functional, once it is predicted to gain under 4 meV more in the first or 8 meV in the second, and that gain is counted. One that runs out of steps may have up to 50 meV left. The size correction (after Kumagai and Oba) uses a static permittivity of 18.7 to 19.1 by axis.", "The 4f electrons of Ho are held in the core, so any band edge, level or trapping that they would bring is left out.", "O₂ is taken as no richer than at 1000 K and 1 bar, and all else is at 0 K.", "An electron that might trap itself beside it wasn't sought. This Ho has no valence electron left to give once the defect's charge is 0, so at +2 the further holes are on the host's atoms. Only the nearest neighbours are listed, so longer bonds may be left out. HSE06 often makes so wide a gap too narrow, by a few tenths of an eV or, in the widest, by over 2 eV, so levels may lie further from one edge or both than is given, and one just inside the true gap may be missed. The edges' error also passes into the formation energies of charged states, and of those with a shallow or localised carrier.", "The remaining notes are on the crystal's structure and ground state.", "The gap in r²SCAN is typically 20 to 30% too narrow, by our tests."], "caution": "Some of these results are doubtful; see the notes after them.", "structure": {"cell": {"a": 3.656, "c": 5.847}, "sites": [["Y", "2d", "1/3", "2/3", 0.2492], ["O", "1a", 0, 0, 0], ["O", "2d", "1/3", "2/3", 0.6467]], "relaxed_in": "r²SCAN", "starting_structure": "a calculated one from the Open Quantum Materials Database"}, "values": {"host_band_gap_eV": 5.75, "stable_charges": [0], "further_charges_may_be_stable": true, "transition_levels": [], "formation_energy_with_fermi_level_at_valence_band_top_eV": {"0": 0.22}, "formation_energy_with_fermi_level_in_mid_gap_eV": 0.22, "growth_for_these_energies": {"favours_the_defect": "most", "chemical_potentials_from_elements_at_0_K_eV": {"Ho": -0.32, "Y": 0.0}, "in_equilibrium_with": ["solid Ho₂O₃ from the Materials Project"]}}, "ground_state": {"method": "r²SCAN", "program": "our DFT code", "energy_above_hull_meV_per_atom": 55, "magnetic_order": "none"}, "notes_on_the_results": {"notes": ["Aligned by the mean electrostatic potential, HSE06's valence-band top lies 0.73 eV below r²SCAN's, and its conduction-band bottom 0.32 eV above r²SCAN's, whose gap is 4.69 eV with the supercell's settings. Unless it is said below, a deep level stays put while those edges move, so its depth changes by that edge's shift.", "At a charge of 0, it has 7 O at 2.18 to 2.58 Å, where Y had 7 O at 2.20 to 2.56 Å. At a charge of +2, it has 7 O at 2.18 to 2.43 Å, where Y had 7 O at 2.20 to 2.56 Å, and lies 0.4 Å off the site, and two O have formed a bond of 1.54 Å. At a charge of −2, it has 7 O at 2.17 to 2.58 Å, where Y had 7 O at 2.20 to 2.56 Å. At a charge of +1 the defect has the localised hole. 62% of its orbital is on one O. The O's bond to Ho, of 2.55 Å, lengthens by 0.09 Å, and its 5 bonds to Y, of 2.57 Å, lengthen by 0.07 Å.", "Lower forms of this crystal don't count as competing phases. So where a listed phase is only such a form with defects in it, as judged by its atoms' distances to their neighbours, its energy is raised by this crystal's height above that form.", "The following capture's numbers are only for information, and aren't settled, since the energy of one of its two charges isn't. At a charge of +1 the defect can capture an electron from the conduction-band bottom, which frees 5.38 eV. The atoms then move, by 2.5 amu^½ Å in mass-weighted distance, and give 0.96 eV to phonons, so the emission peaks at 4.42 eV. Of that relaxation, 0.35 eV is the correction for the cell's size, mostly for the ions' polarisation beyond it. The motion and its forces are only those within the cell. By the forces that set off that motion, the phonons' mean energy is 48 meV, and so the Huang–Rhys factor is 20. That makes the band 0.51 eV wide at half its height in the cold, and 0.59 eV at 300 K. The two states' parabolas cross 5.1 eV up, which is the classical barrier to capture without light. Any error in HSE06's gap passes into these energies.", "These further numbers aren't settled. With a calculated band mass of 1 free-electron masses, a hydrogen-like model would bind the hole at a charge of −1 by roughly 0.15 eV.", "At a charge of −2, but for the move of the conduction-band bottom to HSE06's, electrons are bound hardly more deeply than in the perfect crystal, if at all, and may lie on the host. So that charge isn't counted. A hole traps itself beside it by 0.37 eV, and in the perfect crystal by 0.33 eV, so the defect hardly binds it, and the energy and levels at a charge of +1 aren't counted. Whether a charge more positive than 0 is stable isn't known, since that turns on an energy that this method can't give. Whether a charge more negative than 0 is stable isn't known, since that turns on an energy that this method can't give.", "These numbers aren't settled, and are only for information. With the Fermi level at the valence-band top, the formation energy came out at −0.39 eV at a charge of +2, −0.15 eV at +1 and 11.28 eV at −2. A localised carrier's energy is from an orbital of the distorted cell without it, and moves with its band edge from r²SCAN to HSE06. Counted from the valence-band top, the runs put the level (+2/+1) at 0.24 eV, the level (+1/0) at 0.37 eV and the level (0/−2) at 5.53 eV.", "The remaining notes are on the crystal's structure and ground state.", "The crystal lies 55 meV per atom above another structure of this formula, a measured one (COD 1513300) in space group Ia-3."]}, "run_times": {"this_property": ["Our DFT code, r²SCAN single point (5 atoms, 196 k-points): 2 s on 4 vCPUs (AMD EPYC 9R45).", "Our DFT code, HSE06 single point with band energies (5 atoms, 100 k-points, bands at 2 k-points): 12 s on 16 vCPUs (AMD EPYC).", "Our DFT code, r²SCAN single point with band energies (5 atoms, 320 k-points, bands at 4 k-points): 6 s on 4 vCPUs (AMD EPYC).", "Our DFT code, r²SCAN DFPT Γ-point phonons, permittivity and Born charges with their ground state (5 atoms, 196 k-points, further k-points of its own for the field's response): 24 s on 4 vCPUs (Intel Xeon Platinum 8175M).", "pydefect, finite-size charge corrections, 22 runs: 2 to 6 s each on 4 vCPUs, summing to 70 s.", "Its runs, timed or not, include those on the perfect crystal, and any on an element, but not those behind its hull of competing phases."]}}